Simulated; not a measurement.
{"formula": "CuScHfS4", "space_group": "Imma", "property": "relaxed structure and formation energy", "method": {"name": "r²SCAN", "program": "dft", "known_error": "On compounds other than oxides and halides in our tests, it missed measured formation enthalpies by 0.06 eV per atom and volumes by 1.6% on average. Its competing phases and elements may have used any of our builds. Put on one zero, their energies agreed within 0.13 meV per atom in nine of ten, but about one magnetic run in fifty ended in another state."}, "notes": ["A learned potential took the relaxation's first steps, and DFT finished it. No distortion of lower symmetry was looked for, except any that an order of spins or orbitals brings, so the crystal may be unstable against one.", "The values with spin–orbit coupling rest on a further run, with no atom moved. All the others leave it out.", "The hull is built from a list of measured and predicted phases of these elements, in the same method. Most of those were relaxed by a learned potential and then loosely by DFT, which in a few left the potential's cell as it was.", "In our tests the cohesive energies of 22 transition metals missed by 0.4 eV per atom on average, and a compound carries its elements' errors in proportion.", "A label such as S1 counts that element's sites, in the structure's order.", "Our list of phases has no other structure of this formula, so none was compared.", "r²SCAN puts Cu's and Ag's filled d levels too high, so such a compound's gap is typically 0.6 to 1.1 eV too narrow, and can close."], "caution": "Some of these results are doubtful; see the notes after them.", "structure": {"cell": {"a": 7.343, "b": 7.343, "c": 10.401}, "sites": [["Cu", "4e", 0, 0.25, 0.6202], ["Sc", "4a", 0, 0, 0], ["Hf", "4c", 0.25, 0.25, 0.25], ["S", "8h", 0, 0.0076, 0.2493], ["S", "8i", 0.2442, 0.25, 0.0066]], "relaxed_in": "r²SCAN", "before_relaxation": {"source": "a calculated one from the Alexandria database", "space_group": "Imma", "cell": {"a": 7.36, "b": 7.379, "c": 10.442}, "sites": [["Cu", "4e", 0, 0.25, 0.6206], ["Sc", "4a", 0, 0, 0], ["Hf", "4c", 0.25, 0.25, 0.25], ["S", "8h", 0, 0.0081, 0.2492], ["S", "8i", 0.244, 0.25, 0.0069]]}}, "values": {"formation_energy_eV_per_atom": -1.656, "energy_above_hull_meV_per_atom": 0, "cohesive_energy_eV_per_atom": 5.38, "band_gap_eV": 0.18, "gap_is_direct": true, "least_direct_gap_eV": 0.18, "density_g_per_cm3": 4.92, "volume_Å3_per_atom": 20.03, "magnetic_order": "none", "formation_energy_with_spin_orbit_eV_per_atom": -1.654, "band_gap_with_spin_orbit_eV": 0.18, "least_direct_gap_with_spin_orbit_eV": 0.18, "dimensions_of_bonding": 3, "is_polar": false, "nearest_neighbours_Å": {"Cu–S": 2.29, "Hf–S": 2.53, "Sc–S": 2.57}, "neighbours": {"Cu": "4 S (2 at 2.29 and 2 at 2.33 Å) [CuS₄ tetrahedron]", "Sc": "6 S (4 at 2.57 and 2 at 2.59 Å) [ScS₆ octahedron]", "Hf": "6 S (2 at 2.53 and 4 at 2.56 Å) [HfS₆ octahedron]", "S1": "1 Cu at 2.33 Å, 2 Hf at 2.56 Å and 1 Sc at 2.59 Å", "S2": "1 Cu at 2.29 Å, 1 Hf at 2.53 Å and 2 Sc at 2.57 Å"}, "shortest_distances_of_other_pairs_Å": {"Hf–Hf": 3.67, "Sc–Sc": 3.67, "Sc–Hf": 3.67}, "lowest_mixture_of_other_formulas": [{"formula": "CuScS2", "space_group": "P3m1", "share_of_atoms": 0.571, "formation_energy_eV_per_atom": -1.493, "structure_is_from": "the Materials Project"}, {"formula": "HfS2", "space_group": "P-3m1", "share_of_atoms": 0.429, "formation_energy_eV_per_atom": -1.804, "structure_is_from": "the Materials Project"}], "energy_above_that_mixture_meV_per_atom": -29}, "notes_on_the_results": {"notes": ["With a gap as narrow as this crystal's, r²SCAN can put the wrong valley lowest, as it does in Ge.", "Through its 4 S, Cu shares corners with 6 Sc and 6 Hf. Through its 6 S, Sc shares edges with 2 Sc and 4 Hf, and corners with 6 Cu. Through its 6 S, Hf shares edges with 4 Sc and 2 Hf, and corners with 6 Cu.", "The formation energy is relative to fcc Cu, hcp Sc (ferromagnetic in r²SCAN, unlike the real metal; the moments lower that metal by about 40 meV per Sc atom), hcp Hf and orthorhombic S₈.", "The relaxed crystal is itself among the listed phases, one from Alexandria.", "No moments survive from a start with parallel spins.", "The band gap is direct, at Γ.", "Spin–orbit coupling changes the gap by at most a third, and on average narrows the direct gaps by under a third of the least one, so the bands are taken not to be inverted by it."]}, "run_times": {"relaxation_and_ground_state": ["The learned potential PET-MAD, first guess at the structure, which DFT may not use (14 atoms): 17 s on 4 vCPUs (AMD EPYC).", "r²SCAN single point, 6 runs (14 atoms): from 7 s (48 k-points, light settings) to 22 s (6×6×6 k-mesh) on 4 vCPUs (AMD EPYC), summing to 83 s.", "r²SCAN relaxation (14 atoms, 72 k-points, 4 steps): 13 s on 16 vCPUs (AMD EPYC).", "r²SCAN single point with band energies (14 atoms, 72 k-points, bands at 95 k-points): 11 s on 16 vCPUs (AMD EPYC).", "r²SCAN single point with band energies, 2 runs (14 atoms, 72 k-points, bands at 4 k-points): 12 s each on 4 vCPUs (AMD EPYC).", "r²SCAN+SOC single point with band energies, 2 runs (14 atoms, 48 k-points): 14 s (bands at 11 k-points) and 23 s (with a search for the band edges over many further k-points) on 16 vCPUs (AMD EPYC).", "Together these used 25 vCPU-minutes."]}}